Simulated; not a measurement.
{"formula": "Ba3As2S8", "space_group": "P-3m1", "property": "refractive index and optical absorption", "method": {"name": "r²SCAN+rVV10 by independent particles, moved to HSE06's gap, without excitons, local fields, phonons or spin–orbit coupling", "program": "dft", "known_error": "In our tests on 54 crystals with direct gaps over 1.2 eV, it missed the refractive index measured below the gap by 3% on average, while Abbe numbers were about a quarter too high, and absorption near the edge was often only half the measured."}, "notes": ["The onsets share the error of HSE06's gap. In our tests on 150 semiconductors to which it gave 1 to 4 eV, HSE06 missed the measured gap by 0.3 eV on average, and was up to about 1 eV too narrow in ionic ones.", "The remaining notes are on the crystal's structure and ground state.", "The gap in r²SCAN+rVV10 is typically 20 to 30% too narrow, by our tests."], "structure": {"cell": {"a": 6.722, "c": 8.786}, "sites": [["Ba", "1a", 0, 0, 0], ["Ba", "2d", "1/3", "2/3", 0.3755], ["As", "2d", "1/3", "2/3", 0.7875], ["S", "2d", "1/3", "2/3", 0.0301], ["S", "6i", 0.1632, 0.8368, 0.6894]], "relaxed_in": "r²SCAN+rVV10", "starting_structure": "a guess, made by putting other elements into another crystal's structure, and relaxing or resizing it with learned potentials"}, "values": {"refractive_index_at_long_wavelengths": 2.29, "electronic_permittivity": 5.23, "refractive_index_at_589_nm": 2.4, "refractive_index_at_589_nm_by_polarisation": {"across c": 2.4, "along c": 2.41}, "birefringence_at_long_wavelengths": 0.032, "birefringence_at_589_nm": 0.008, "abbe_number": null, "onset_of_direct_absorption_at_1_per_μm_eV": 2.68, "onset_above_band_gap_eV": 0.5, "onset_of_direct_absorption_at_10_per_μm_eV": 3.93, "direct_absorption_at_589_nm_per_μm": 0, "efficiency_of_an_ideal_solar_cell_0.5_μm_thick_by_direct_absorption_percent": 7.1}, "ground_state": {"method": "r²SCAN+rVV10", "program": "dft", "energy_above_hull_meV_per_atom": 16, "magnetic_order": "none"}, "notes_on_the_results": {"notes": ["Every transition is moved up by 0.73 eV, which makes the least direct gap 2.19 eV, as in HSE06. That is also its band gap, to within 0.02 eV.", "The transition across r²SCAN+rVV10's least direct gap, at A, is forbidden or nearly so: its Kane energy 2|p|²/m is under 0.01 eV. The first transition at that point whose mean Kane energy is 1 eV or more lies 1.00 eV higher.", "Direct absorption that is under 1 per μm, but can still matter in a thick piece, begins at the least direct gap of 2.19 eV.", "Some polarisation reaches 1 per μm at 2.67 eV, and at 3.41 eV all of them do, a spread of 0.74 eV. By axis, it is first reached at 2.67 eV across c and 3.41 eV along c.", "Up to 9 eV, the mean ε₂, smoothed by 0.1 eV, has peaks of 5.1 at 5.1 eV and 9.5 at 6.9 eV.", "The mean index rises by 0.1233 from 656 to 486 nm, for an Abbe number of 11.4, which doesn't count, since the crystal absorbs at or near those wavelengths.", "Sunlight (AM1.5G) offers 11.0 mA/cm² above the band gap of 2.18 eV, of which a film 500 nm thick on a mirror, with no reflection at its front, absorbs 4.2. With only the radiative loss of a perfect absorber with that gap, a film's efficiency would be 7.1%.", "The remaining notes are on the crystal's structure and ground state.", "The crystal lies 16 meV per atom above another structure of this formula, one built by analogy with a form of Ba₃P₂S₈, in space group P2_1/c."]}, "run_times": {"this_property": ["HSE06 single point with band energies (13 atoms, 48 k-points, bands at 2 k-points): 29 s on 16 vCPUs (Intel Xeon).", "r²SCAN+rVV10 single point with independent-particle optics (13 atoms, 72 k-points, 132 bands, k·p interpolation between the k-points): 2.2 min on 4 vCPUs (Intel Xeon).", "r²SCAN+rVV10 single point with independent-particle optics (13 atoms, 72 k-points, 1 k-point for the optics, 36 empty bands): 65 s on 4 vCPUs (Intel Xeon).", "Together these used 21 vCPU-minutes."]}}